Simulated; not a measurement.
{"formula": "Pd3Te4", "space_group": "Fd-3m", "property": "band gap", "method": {"name": "HSE06, without phonons or spin–orbit coupling", "program": "dft", "known_error": "In our tests HSE06 closed several narrow gaps, of up to 0.3 eV, and an optical one of 0.75 eV. A zero can also be false where the real crystal has a lower symmetry."}, "notes": ["The calculation keeps the crystal's symmetry, so it could miss a gap that needs orbitals or charges to order, or atoms to pair."], "caution": "The crystal's structure or ground state is in some doubt; see the notes after the results.", "structure": {"origin_choice": 2, "cell": {"a": 11.192}, "sites": [["Pd", "8a", 0.125, 0.125, 0.125], ["Pd", "16d", 0.5, 0.5, 0.5], ["Te", "32e", 0.2594, 0.2594, 0.2594]], "relaxed_in": "r²SCAN+rVV10", "starting_structure": "a calculated one from the Alexandria database"}, "values": {"band_gap_eV": 0.0, "band_gap_with_spin_orbit_eV": null}, "measured": ["Measured on Pd1.5Te2 (alloy): band gap 0 eV (a metal, no gap)."], "ground_state": {"method": "r²SCAN+rVV10", "program": "dft", "energy_above_hull_meV_per_atom": 41, "band_gap_eV": 0.0, "band_gap_with_spin_orbit_eV": 0.0, "magnetic_order": "none"}, "notes_on_the_results": {"notes": ["HSE06 with spin–orbit coupling wasn't run, since so plain a metal would have no gap with it either.", "The remaining notes are on the crystal's structure and ground state.", "Another structure of this formula, one built by analogy with a form of Ni₃Te₄, in space group C2/m, lies 29 meV per atom below the crystal."]}, "run_times": {"this_property": ["HSE06 single point with band energies (14 atoms, 4×4×4 k-mesh, bands at 3 k-points): 62 s on 16 vCPUs (AMD EPYC).", "HSE06 single point (14 atoms, 4×4×4 k-mesh): 33 s on 16 vCPUs (AMD EPYC).", "Together these used 25 vCPU-minutes."]}}